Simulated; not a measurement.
{"case": "Cl as an interstitial at the interface of SiO₂ on Si(001), graded model", "method": "The results below are calculated by density functional theory, and not measured. Each follows the name of its functional. The learned potential PET-MAD relaxed 334 starting structures. From its lowest, the roomiest holes and displacements of the best, r²SCAN in our DFT code (PAW, 500 eV, Gaussian smearing of 0.1 eV) relaxed 42 to 0.02 eV/Å on a shifted 3×3 k-mesh, and gave the listed sites' values on 6×6. The slab has a dipole correction. Its two ends are held, at the distance that PET-MAD's relaxation or else the clean cell gave, unless r²SCAN's stress across it was over 0.3 GPa and so reset that. HSE06, also in our DFT code, ran on the whole cell at r²SCAN's structures. Its value is its difference from r²SCAN on 3×3, added to r²SCAN's. Taking that on 2×2 instead moves the energies and shifts that are given by up to 0.09 eV. For the lower density, only each region's lowest site, and any undistorted rival of a distorted one, were relaxed again by r²SCAN in a wider cell, with spin where they had it and values on 3×3. The meshes leave a change of under about 0.03 eV between the densities unresolved. A site has spin only where a moment is given, but HSE06 also allows it on the others that have no wide gap. Nothing has spin–orbit coupling.", "check_against_measurements": "This method failed its check against measurements: at Si/SiO₂, r²SCAN missed six segregation energies from silicon's interior by 0.46 eV (root mean square), binding all five donors and acceptors 0.4 to 0.5 eV too weakly, and HSE06 did no better. Four energies that involve the oxide's interior put the dopant 2.5 to 4.6 eV too high there, and five potential steps missed measured changes in the band offset, mostly at unknown densities of dopant, by 1.06 eV, against 0.64 eV for guessing no change. No measurement tested the offsets themselves, which site is lowest, or any interface but SiO₂ on Si and on SiC.", "numerical_checks": "In 13 cases at insulators, r²SCAN single points in VASP came within 0.06 eV of our DFT code's for one segregation energy each and any shift, and a finer k-mesh moved those by up to 0.03 eV. A longer search found one lower site for that energy, of N by 0.18 eV, and a form of Se in Si that only a dense sheet can take.", "limits": "This is one ordered interface at 0 K, with one dopant atom in each cell. It has no steps, dislocations, vacancies, clusters or second phases, which can dominate a real sample, and nothing tests whether so much of the dopant would dissolve.", "interface": "Calculated figures here are r²SCAN's, unless another method is named. The slab has 30 Å of Si(001), at r²SCAN's lattice constant (a = 5.444 Å), under 15 Å of SiO₂. The oxide is one small network of SiO₄ tetrahedra, of about 2.1 g/cm³ on average, which stands in for the glass but repeats with the cell. The middle of its widest cage is about 3.1 Å from the nearest atom. No bond dangles, and hydrogen closes both outer faces. The cell has four Si atoms that bond both to O and to the semiconductor, with which they are counted. They lie over 2.4 Å of height, and of them one has one O neighbour, two have two O neighbours and one has three O neighbours. One O atom bridges two of them. It is from 256 networks that were annealed by switching bonds under a model of springs. Of the denser ones with this bonding, the learned potential PET-MAD picked and annealed four of low energy, and r²SCAN's energies chose among those. A real interface has many local structures, and this is only one. It was relaxed in r²SCAN with its top free, and its outer atoms at both ends are held from then on. Two dozen coolings of 3 ps with PET-MAD, which began at 700 to 1900 K, all returned to it.", "definitions": "The segregation energy is that of the cell with Cl on the lowest site found at the interface, less that with it on the lowest found in one side's interior, both as an interstitial. It is negative where the dopant prefers the interface, which reaches from about 3.1 Å under the boundary to 3.5 Å over it. The boundary is the height at which Si, below, meets SiO₂. The energies in sites count from that lowest site at the interface. Every cell is neutral and has one dopant, so in an interior too the dopants form a sheet. Its carriers can pass to the other side, 1 to 2 nm away, so that reference isn't a bulk crystal's at a set Fermi level. The shift, or potential step, is the rise that the dopant gives to the bands of SiO₂ against those of Si, from the electrostatic potential at each side's deep atoms. Cl was also tried in place of O or Si, with DFT only where the potential put that near the lowest. Sites that replace different atoms are compared at the chemical potentials that the crystals Si and SiO₂ set, which is the oxygen-poor limit, with silica or germania in the quartz form.", "warnings": ["Some of these results are doubtful; see the notes after them."], "dopant_density_in_1e14_per_cm2": 1.69, "segregation_energy_eV": {"from the interior of Si": {"r2SCAN": -2.32, "HSE06": -2.28}, "from the interior of SiO₂": {"r2SCAN": null, "HSE06": null}}, "potential_step_eV": {"r2SCAN": -0.34, "HSE06": -0.35}, "lowest_site_at_the_interface": {"relaxed_in": "r2SCAN", "place": "the interface", "sort": "as an interstitial", "height_over_the_boundary_A": 1.2, "neighbours": "1 Si at 2.04 Å", "largest_move_of_another_atom_A": 1.5, "moment_muB": {"r2SCAN": 1.0}}, "partition_energy_eV": {"inside SiO₂ less inside Si": {"r2SCAN": null, "HSE06": null}}, "at_a_lower_density_in_r2SCAN": {"dopant_density_in_1e14_per_cm2": 0.84, "segregation_energy_eV": {"from the interior of Si": -1.85, "from the interior of SiO₂": null}, "potential_step_eV": -0.19, "neighbours_at_the_interface": "1 Si at 2.04 Å"}, "over_all_sorts_of_site_in_r2SCAN": {"lowest_sort": {"at the interface": "in place of O", "inside Si": "as an interstitial"}, "segregation_energy_eV": {"from the interior of Si": -2.57}, "potential_step_eV": -0.8}, "sites": [{"relaxed_in": "r2SCAN", "place": "the interior of Si", "sort": "as an interstitial", "height_over_the_boundary_A": -13.4, "neighbours": "2 Si at 2.17 to 2.19 Å", "largest_move_of_another_atom_A": 0.8, "counts_as_the_interface": false, "energy_eV": {"r2SCAN": 2.32, "HSE06": 2.28}}, {"relaxed_in": "r2SCAN", "place": "the interface", "sort": "in place of O", "height_over_the_boundary_A": -0.1, "neighbours": "2 Si at 2.24 to 2.27 Å", "replaces_atom": 162, "moved_off_that_site_A": 0.6, "counts_as_the_interface": true, "energy_eV": {"r2SCAN": -0.25, "HSE06": -0.19}, "potential_step_eV": {"r2SCAN": -0.8, "HSE06": -0.8}}, {"relaxed_in": "r2SCAN", "place": "the interface", "sort": "as an interstitial", "height_over_the_boundary_A": 0.8, "neighbours": "1 Si at 2.10 Å", "largest_move_of_another_atom_A": 0.7, "moment_muB": {"r2SCAN": 0.3}, "counts_as_the_interface": true, "energy_eV": {"r2SCAN": 0.22}, "potential_step_eV": {"r2SCAN": 0.3}}, {"relaxed_in": "r2SCAN", "place": "the interface", "sort": "as an interstitial", "height_over_the_boundary_A": 0.8, "neighbours": "1 Si at 2.07 Å", "largest_move_of_another_atom_A": 0.7, "moment_muB": {"r2SCAN": 1.0}, "counts_as_the_interface": true, "energy_eV": {"r2SCAN": 0.21}, "potential_step_eV": {"r2SCAN": 0.11}}, {"relaxed_in": "r2SCAN", "place": "the interface", "sort": "as an interstitial", "height_over_the_boundary_A": 1.1, "neighbours": "1 Si at 2.05 Å", "largest_move_of_another_atom_A": 1.4, "moment_muB": {"r2SCAN": 1.0}, "counts_as_the_interface": true, "energy_eV": {"r2SCAN": 0.2}, "potential_step_eV": {"r2SCAN": -0.5}}, {"relaxed_in": "r2SCAN", "place": "the interface", "sort": "as an interstitial", "height_over_the_boundary_A": 1.2, "neighbours": "1 Si at 2.04 Å", "largest_move_of_another_atom_A": 1.5, "moment_muB": {"r2SCAN": 1.0}, "counts_as_the_interface": true, "energy_eV": {"r2SCAN": 0.0, "HSE06": 0.0}, "potential_step_eV": {"r2SCAN": -0.34, "HSE06": -0.35}}, {"relaxed_in": "r2SCAN", "place": "the interface", "sort": "in place of O", "height_over_the_boundary_A": 1.3, "neighbours": "1 Si at 2.04 Å", "replaces_atom": 146, "moved_off_that_site_A": 1.3, "largest_move_of_another_atom_A": 0.7, "moment_muB": {"r2SCAN": 1.0}, "counts_as_the_interface": true, "energy_eV": {"r2SCAN": -0.15}, "potential_step_eV": {"r2SCAN": -0.34}}, {"relaxed_in": "r2SCAN", "place": "the interior of SiO₂", "sort": "as an interstitial", "height_over_the_boundary_A": 6.4, "neighbours": "2 O at 2.73 to 2.86 Å", "moment_muB": {"r2SCAN": 0.8}, "counts_as_the_interface": false, "energy_eV": {"r2SCAN": 1.01}, "raises_the_upper_ends_levels_against_the_lowers_by_eV": {"r2SCAN": 1.34}}, {"relaxed_in": "r2SCAN", "place": "the interior of SiO₂", "sort": "in place of O", "height_over_the_boundary_A": 8.9, "neighbours": "1 Si at 2.04 Å", "replaces_atom": 128, "moved_off_that_site_A": 1.4, "largest_move_of_another_atom_A": 0.9, "moment_muB": {"r2SCAN": 1.0}, "counts_as_the_interface": false, "energy_eV": {"r2SCAN": 0.59}, "raises_the_upper_ends_levels_against_the_lowers_by_eV": {"r2SCAN": -0.19}}, {"relaxed_in": "r2SCAN", "place": "the interior of SiO₂", "sort": "as an interstitial", "height_over_the_boundary_A": 9.1, "neighbours": "2 O at 2.62 to 2.86 Å", "moment_muB": {"r2SCAN": 0.9}, "counts_as_the_interface": false, "energy_eV": {"r2SCAN": 1.07}, "raises_the_upper_ends_levels_against_the_lowers_by_eV": {"r2SCAN": 1.11}}, {"relaxed_in": "r2SCAN", "place": "the interior of SiO₂", "sort": "in place of O", "height_over_the_boundary_A": 9.2, "neighbours": "1 Si at 2.05 Å", "replaces_atom": 143, "moved_off_that_site_A": 1.6, "largest_move_of_another_atom_A": 0.8, "moment_muB": {"r2SCAN": 1.0}, "counts_as_the_interface": false, "energy_eV": {"r2SCAN": 0.59}}], "change_in_an_electrons_potential_energy": {"about": "In r²SCAN, with the dopant on that lowest site: the median over the other atoms in slices of 4 Å, against the deep atoms of Si.", "height_over_the_boundary_A": [-29, -26, -22, -17, -13, -10, -7, -2, 2, 6, 10, 14], "eV": [0.0, 0.0, 0.0, 0.0, 0.0, 0.0, -0.01, -0.05, -0.44, -0.35, -0.35, -0.32]}, "why_null": ["For r²SCAN's segregation energy from SiO₂, HSE06's segregation energy from SiO₂, r²SCAN's partition energy, HSE06's partition energy and the lower density's energy from SiO₂: inside SiO₂ the dopant trades charge with Si, so that its energy there is largely that of charging the slab, and depends on its depth."], "structures": {"about": "Cartesian positions in Å, both relaxed in r²SCAN. The doped one has the lowest site at the interface, and began from PET-MAD's relaxed structure. Atoms count from 1.", "cell": [[7.6995, 0.0, 0.0], [0.0, 7.6995, 0.0], [0.0, 0.0, 59.8779]], "boundary_z": 37.13, "held_atoms": [81, 82, 83, 84, 85, 86, 87, 88, 89, 90, 91, 92, 93, 94, 95, 96, 101, 103, 118, 119, 120, 121, 125, 127, 134, 141, 150, 156, 159], "clean": ["Si 2.568 6.388 47.371", "Si 4.030 1.431 51.737", "Si 6.597 5.967 43.542", "Si 6.561 5.600 51.780", "Si 5.787 2.005 34.659", "Si 5.857 5.680 34.618", "Si 1.823 2.038 34.635", "Si 1.973 5.717 34.680", "Si 5.777 3.834 33.173", "Si 5.808 0.004 33.382", "Si 1.896 0.014 33.392", "Si 1.933 3.883 33.189", "Si 3.851 3.862 31.847", "Si 3.850 0.024 32.026", "Si 0.005 7.698 31.972", "Si 0.009 3.863 31.849", "Si 3.856 1.898 30.569", "Si 3.845 5.834 30.579", "Si 0.018 1.902 30.561", "Si 7.693 5.812 30.549", "Si 5.783 1.913 29.209", "Si 5.764 5.813 29.202", "Si 1.937 1.907 29.198", "Si 1.928 5.809 29.204", "Si 5.772 3.861 27.868", "Si 5.777 0.014 27.820", "Si 1.929 0.007 27.816", "Si 1.933 3.859 27.865", "Si 3.853 3.858 26.494", "Si 3.854 0.010 26.463", "Si 0.002 0.010 26.465", "Si 0.002 3.861 26.503", "Si 3.851 1.941 25.117", "Si 3.854 5.776 25.119", "Si 0.001 1.944 25.123", "Si 0.002 5.775 25.122", "Si 5.777 1.939 23.759", "Si 5.778 5.777 23.758", "Si 1.925 1.939 23.759", "Si 1.927 5.778 23.760", "Si 5.777 3.857 22.392", "Si 5.778 0.008 22.403", "Si 1.926 0.008 22.404", "Si 1.927 3.858 22.393", "Si 3.852 3.857 21.034", "Si 3.852 0.007 21.042", "Si 0.002 0.007 21.040", "Si 0.002 3.857 21.033", "Si 3.852 1.929 19.677", "Si 3.851 5.783 19.677", "Si 0.002 1.930 19.676", "Si 0.002 5.783 19.676", "Si 5.776 1.929 18.315", "Si 5.776 5.781 18.315", "Si 1.927 1.929 18.315", "Si 1.927 5.781 18.315", "Si 5.776 3.855 16.956", "Si 5.776 0.005 16.953", "Si 1.927 0.005 16.953", "Si 1.927 3.855 16.956", "Si 3.851 3.854 15.594", "Si 3.851 0.004 15.593", "Si 0.001 0.004 15.593", "Si 0.001 3.854 15.595", "Si 3.851 1.929 14.233", "Si 3.851 5.778 14.233", "Si 0.001 1.929 14.233", "Si 0.001 5.778 14.233", "Si 5.776 1.928 12.872", "Si 5.776 5.777 12.872", "Si 1.926 1.928 12.872", "Si 1.926 5.777 12.872", "Si 5.775 3.852 11.512", "Si 5.775 0.002 11.512", "Si 1.926 0.002 11.512", "Si 1.926 3.852 11.512", "Si 3.850 3.850 10.153", "Si 3.850 0.000 10.153", "Si 0.001 0.000 10.153", "Si 0.001 3.850 10.153", "Si 3.850 1.925 8.796", "Si 3.850 5.775 8.796", "Si 0.000 1.925 8.796", "Si 0.000 5.775 8.796", "Si 5.775 1.925 7.435", "Si 5.775 5.775 7.435", "Si 1.925 1.925 7.435", "Si 1.925 5.775 7.435", "H 5.775 0.771 6.500", "H 5.775 3.079 6.500", "H 5.775 6.929 6.500", "H 5.775 4.621 6.500", "H 1.925 3.079 6.500", "H 1.925 0.771 6.500", "H 1.925 4.621 6.500", "H 1.925 6.929 6.500", "Si 0.177 2.586 46.601", "Si 3.782 2.265 35.870", "Si 1.968 2.787 40.351", "Si 0.054 5.089 35.896", "Si 3.562 6.149 51.914", "Si 5.222 1.011 42.719", "Si 6.892 2.528 52.227", "Si 1.234 5.495 49.870", "Si 0.532 6.769 38.531", "Si 7.414 2.028 38.225", "Si 2.135 0.528 42.471", "Si 7.648 2.681 35.967", "Si 1.035 5.633 41.309", "Si 4.875 1.760 39.806", "Si 5.565 3.366 44.715", "Si 3.322 1.233 48.821", "Si 3.211 3.492 46.707", "Si 3.588 7.570 38.010", "Si 0.654 2.492 49.526", "Si 0.760 7.583 45.197", "Si 3.961 5.340 35.943", "H 6.819 6.610 52.815", "H 3.142 5.327 53.054", "H 0.042 1.942 53.266", "H 2.922 2.355 52.011", "O 1.807 4.256 40.994", "O 3.630 0.902 42.907", "O 3.693 2.490 47.881", "O 3.697 7.689 52.402", "O 5.963 2.483 38.836", "O 7.405 2.079 50.753", "O 7.341 6.458 44.896", "O 5.580 4.763 43.894", "O 7.361 0.404 38.304", "O 3.516 2.643 39.888", "O 1.212 0.543 43.791", "O 2.082 7.198 38.421", "O 7.496 5.895 50.487", "O 1.323 6.080 48.367", "O 2.015 6.887 45.939", "O 6.767 3.418 45.792", "O 3.627 1.186 37.077", "O 0.258 6.149 39.990", "O 1.409 3.886 49.855", "O 2.456 6.091 50.737", "O 4.260 1.256 50.134", "O 0.161 1.038 46.144", "O 1.773 1.347 49.299", "O 3.419 5.029 47.173", "O 0.106 5.670 37.434", "O 1.650 3.222 46.357", "O 7.663 5.383 42.481", "O 4.461 0.262 39.309", "O 5.377 2.005 52.412", "O 2.099 6.760 41.785", "O 1.592 1.641 41.432", "O 5.844 7.239 42.902", "O 5.568 1.587 41.251", "O 5.809 2.067 43.785", "O 6.939 4.140 52.375", "O 3.506 7.542 48.014", "O 4.115 3.218 45.406", "O 4.997 5.633 51.344", "O 0.955 2.624 39.094", "O 4.197 6.286 37.255", "O 3.854 3.791 36.489", "O 7.491 2.657 48.172"], "doped": ["Si 2.507 6.278 47.345", "Si 4.032 1.425 51.723", "Si 6.510 5.720 43.528", "Si 6.561 5.600 51.781", "Si 5.940 2.360 34.238", "Si 5.967 6.051 34.190", "Si 2.052 2.393 34.095", "Si 2.087 6.106 34.209", "Si 5.896 4.189 32.743", "Si 5.933 0.362 32.933", "Si 2.042 0.365 32.882", "Si 2.082 4.266 32.704", "Si 3.996 4.213 31.363", "Si 3.996 0.349 31.535", "Si 0.121 8.030 31.502", "Si 0.126 4.191 31.403", "Si 3.977 2.229 30.095", "Si 3.984 6.161 30.079", "Si 0.126 2.229 30.094", "Si 7.808 6.126 30.084", "Si 5.897 2.211 28.727", "Si 5.894 6.106 28.708", "Si 2.047 2.203 28.729", "Si 2.042 6.101 28.731", "Si 5.880 4.143 27.376", "Si 5.887 0.303 27.333", "Si 2.031 0.292 27.341", "Si 2.036 4.143 27.386", "Si 3.952 4.112 26.008", "Si 3.953 0.264 25.982", "Si 0.107 0.268 25.976", "Si 0.107 4.114 26.012", "Si 3.941 2.184 24.629", "Si 3.943 6.022 24.631", "Si 0.096 2.189 24.628", "Si 0.095 6.022 24.631", "Si 5.864 2.153 23.266", "Si 5.865 5.992 23.267", "Si 2.015 2.154 23.262", "Si 2.015 5.993 23.265", "Si 5.853 4.063 21.896", "Si 5.853 0.213 21.906", "Si 2.003 0.213 21.904", "Si 2.004 4.064 21.894", "Si 3.925 4.033 20.532", "Si 3.925 0.182 20.540", "Si 0.074 0.182 20.539", "Si 0.074 4.032 20.533", "Si 3.913 2.095 19.171", "Si 3.914 5.949 19.170", "Si 0.063 2.095 19.171", "Si 0.063 5.948 19.170", "Si 5.834 2.065 17.806", "Si 5.834 5.917 17.805", "Si 1.985 2.065 17.807", "Si 1.984 5.917 17.806", "Si 5.823 3.981 16.442", "Si 5.823 0.131 16.440", "Si 1.973 0.131 16.440", "Si 1.973 3.981 16.443", "Si 3.894 3.950 15.078", "Si 3.894 0.100 15.076", "Si 0.045 0.100 15.076", "Si 0.045 3.950 15.078", "Si 3.883 2.015 13.712", "Si 3.883 5.864 13.712", "Si 0.033 2.015 13.712", "Si 0.033 5.864 13.712", "Si 5.804 1.985 12.348", "Si 5.804 5.834 12.348", "Si 1.954 1.985 12.348", "Si 1.954 5.834 12.348", "Si 5.793 3.899 10.983", "Si 5.793 0.049 10.984", "Si 1.943 0.049 10.984", "Si 1.943 3.899 10.983", "Si 3.865 3.860 9.621", "Si 3.865 0.010 9.621", "Si 0.015 0.010 9.621", "Si 0.015 3.860 9.621", "Si 3.850 1.925 8.259", "Si 3.850 5.775 8.259", "Si 0.000 1.925 8.259", "Si 0.000 5.775 8.259", "Si 5.775 1.925 6.898", "Si 5.775 5.775 6.898", "Si 1.925 1.925 6.898", "Si 1.925 5.775 6.898", "H 5.775 0.771 5.963", "H 5.775 3.079 5.963", "H 5.775 6.929 5.963", "H 5.775 4.621 5.963", "H 1.925 3.079 5.963", "H 1.925 0.771 5.963", "H 1.925 4.621 5.963", "H 1.925 6.929 5.963", "Si 0.133 2.306 46.632", "Si 3.931 2.654 35.459", "Si 2.010 3.043 40.784", "Si 0.184 5.520 35.469", "Si 3.562 6.149 51.914", "Si 4.706 0.511 43.147", "Si 6.892 2.528 52.227", "Si 1.231 5.473 49.882", "Si 0.582 7.135 38.225", "Si 7.235 2.170 39.072", "Si 1.849 0.707 42.813", "Si 7.897 3.092 35.330", "Si 0.928 5.972 41.143", "Si 4.638 1.526 40.250", "Si 5.557 3.043 44.653", "Si 3.323 1.132 48.794", "Si 3.158 3.319 46.635", "Si 3.602 8.004 37.613", "Si 0.674 2.465 49.535", "Si 0.564 7.354 45.292", "Si 4.045 5.760 35.504", "H 6.819 6.610 52.815", "H 3.142 5.327 53.054", "H 0.042 1.942 53.266", "H 2.922 2.355 52.011", "O 1.825 4.616 41.109", "O 3.199 0.638 43.694", "O 3.721 2.346 47.803", "O 3.697 7.689 52.402", "O 6.165 2.078 40.275", "O 7.405 2.079 50.753", "O 7.356 6.075 44.877", "O 5.850 4.261 43.646", "O 7.342 0.769 38.279", "O 3.529 2.718 40.306", "O 0.698 0.502 43.914", "O 2.081 7.677 38.016", "O 7.496 5.895 50.487", "O 1.275 6.032 48.370", "O 1.941 6.778 45.914", "O 6.727 3.062 45.755", "O 3.727 1.641 36.724", "O 0.447 6.329 39.634", "O 1.419 3.863 49.874", "O 2.456 6.091 50.737", "O 4.255 1.201 50.117", "O -0.021 0.705 46.377", "O 1.784 1.314 49.293", "O 3.257 4.862 47.132", "O 0.155 6.192 36.990", "O 1.630 2.862 46.283", "O 7.383 5.763 42.160", "O 4.424 0.574 38.972", "O 5.377 2.005 52.412", "O 1.797 7.223 41.701", "O 1.679 2.146 42.094", "O 5.302 6.772 43.475", "O 4.556 0.612 41.554", "O 5.604 1.674 43.798", "O 6.939 4.140 52.375", "O 3.468 7.417 48.002", "O 4.097 3.183 45.331", "O 4.997 5.633 51.344", "O 0.981 2.628 39.600", "O 4.190 6.721 36.828", "O 3.935 4.202 36.034", "O 7.504 2.612 48.184", "Cl 6.381 3.630 37.938"]}, "notes_on_the_results": {"warnings": ["At the interface r²SCAN puts Cl 0.25 eV lower in place of O, so the main values aren't those of its lowest site.", "In r²SCAN the segregation energy from Si changes by +0.47 eV at the lower density, so the main value isn't a lone dopant's."]}, "run_times": ["r²SCAN relaxation in our DFT code, 67 runs (163 to 327 atoms): 84 to 2,387 s each on 16 vCPUs (AMD EPYC).", "search of the dopant's sites with the learned potential PET-MAD (163 atoms): 617 s on 16 vCPUs (Intel Xeon).", "r²SCAN single point in our DFT code, 15 runs (2 to 327 atoms): 4 to 382 s each on 16 vCPUs (AMD EPYC).", "r²SCAN single point in our DFT code, 10 runs (163 to 327 atoms): 281 to 487 s each on 32 vCPUs (AMD EPYC).", "HSE06 single point in our DFT code, 4 runs (163 to 164 atoms): 118 to 425 s each on 32 vCPUs (AMD EPYC).", "HSE06 single point in our DFT code, 6 runs (2 to 164 atoms): 7 to 354 s each on 16 vCPUs (AMD EPYC).", "r²SCAN relaxation in our DFT code (327 atoms): 520 s on 32 vCPUs (AMD EPYC).", "r²SCAN band edges of a bulk crystal in our DFT code, 2 runs (2 atoms): 4 to 5 s each on 16 vCPUs (AMD EPYC).", "HSE06 band edges of a bulk crystal in our DFT code (2 atoms): 6 s on 16 vCPUs (AMD EPYC)."]}